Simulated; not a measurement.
{"step": "Co(CH2CHCH2)(CO)3* → Co(CH2CHCH)(CO)3* + H*", "covered_by": "Cl*, 10 in the cell, or 6.4 a nm²", "face": "CoSi(100)", "about": "Part of a network of reactions for the thermal atomic layer deposition of CoSi on itself. The slab was cut from the crystal at rev-vdW-DF2's lattice (a = 4.419 Å), and is 7.5 Å thick, with its lowest 50% of atoms held and Co and Si outermost. In rev-vdW-DF2 it had the lowest surface energy, by only 1 to 3%, of 29 endings of 6 low-index faces that aren't polar, each in its smallest cell, at chemical potentials midway between those of the film's equilibria with its two neighbouring solids. In rev-vdW-DF2's tests of this slab with Cl, CO and an adatom, a finer k-mesh than the energies' moved an energy of adsorption by up to 0.008 eV (0.5%), a wider cell (where the site was the same) by 0.005 eV (0.3%), and more held layers by 0.01 eV (0.7%), where the percentages are of those energies' mean size. The clean slab has no moment in rev-vdW-DF2, but r²SCAN+rVV10 has a magnetic state that is 20 meV an atom lower, which isn't used.", "method": "Plane-wave PAW DFT in our DFT code. rev-vdW-DF2 made the structures and vibrations, from starts that learned potentials proposed, and r²SCAN+rVV10, optB88-vdW and RPBE are single points on those structures. optB88-vdW is close kin to rev-vdW-DF2, so their agreement shows little. RPBE has no dispersion, so it binds large fragments too weakly, to the slab and to each other. A star marks what is adsorbed. Energies are electronic, with no zero-point energy unless they say so. PET-MAD ran with D3 dispersion. The slab is Co64Si64, with its lowest 64 atoms held, in a cell of 1.56 nm² by 27.5 Å, with a dipole correction. Its k-mesh is 2×2 shifted for structures and 2×2 shifted for energies, which are extrapolated from a Gaussian smearing of 0.2 eV. Each energy had a search for lower electronic states. rev-vdW-DF2's also tested for a magnet, and the other methods have spin only where it found one. In a bond or a structure the slab's atoms are marked (s) and the layer's (l), and z is from the slab's highest atom under the layer alone. Atoms count as bonded within 1.22 times the sum of their covalent radii plus 0.1 Å, and hollows of different stacking aren't told apart. Wavenumbers are with the slab held still, so by the reduced mass the stretch of a bond to one of its atoms is too low, by up to about half where that atom is much the lighter. The layer is held still too, so the stretch of a heavy atom's bond to one of its light atoms can be several times too low. The layer's copies are spectators, and whatever the equation names is added to them. Every structure has that same count, which stay whole on the slab but are arranged anew, and its energy is taken against the layer alone, as its own search arranged it, which needn't be the lowest way. What is added can squeeze the spectators into the rest of a small cell, which can cost more than on a wide face at this coverage. Only a metal atom that is added, bare or in a complex, may bond to spectators, and not if one of its ligands is their like. Any other bond to one counts as another species, and so as another step. Whether such a layer would form, or last at a process's temperature, isn't tested here. Each reactant and product is at its lowest found, in a cell of its own with the whole layer. But Co(CH2CHCH2)(CO)3* was sought by landing the free molecule, so a lower form may lie behind a barrier. A path may pass through such a form, and the values still count from the given one.", "the_layer_alone_in_rev-vdW-DF2": {"copies_by_their_bonds": {"Cl to 1 Co and 1 Si": 6, "Cl to 1 Co": 2, "Cl to 1 Si": 2}}, "search": "The learned potential PET-MAD began 18 scans and 40 guesses with the bonds half made, tried tops in 96 further arrangements of the spectators, and refined the lowest. A further search put DFT's top on the clean face among the spectators. DFT tried only the lowest few paths, and a lower one may exist. Moves between sites, of the spectators too, are taken to be faster than the step.", "known_errors": ["Against 15 barriers of small molecules on Ru, Rh, Ir and NiAl, derived from measurements (three are those of functionals that match molecular beams, one of them RPBE), the mean absolute error was 0.41 eV (46% of the mean size) in rev-vdW-DF2, 0.50 (55%) in r²SCAN+rVV10, 0.35 (39%) in optB88-vdW and 0.16 (18%) in RPBE. On average rev-vdW-DF2 put the 7 from the gas 0.56 eV (77%) too low, the 5 splittings on the surface 0.29 eV (31%) too low and the 3 recombinations 0.28 eV (22%) too high. In rev-vdW-DF2, 29 differences between them of over 0.2 eV (0.87 on average) were 58% off, and 86% had the right sign. So rev-vdW-DF2 missed our pass mark (0.2 eV and 25%, with differences under 50% off and 85% right in sign). RPBE met it. Trends between faces are barely tested. No measured case had a halogen, a precursor or a large ligand, or was on Mo or a silicide.", "In all 26 whole reactions that were checked against tabulated enthalpies (of metal halides, carbonyls and RuO₄), all four methods put the way from the gaseous precursor to the film too far uphill, by a mean 1.6 to 1.9 eV a molecule (47% to 57% of the mean size). Their spread doesn't show this error, and how it's shared among the steps is unknown.", "That check is of clean faces. Among spectators only two values were checked, water's binding among O on Ru and CO's barrier to burning among O on Rh (with 0.44 of a layer, against the measured 0.5), and the mean absolute error was 0.18 eV (20% of the mean size) in rev-vdW-DF2, 0.33 (37%) in r²SCAN+rVV10, 0.18 (21%) in optB88-vdW and 0.27 (30%) in RPBE. These are too few for a pass.", "A lower arrangement may exist. A fragment that is no step's reactant has seldom had such a start.", "Of 161 random states and tops on covered faces, a search twice as long from another seed found one lower by over 0.1 eV for 29 (18%), by 1.12 eV at most, and only a higher one for 25. It found one for 1 of the 2 that had none.", "In 14 random cases with no spin in the narrower cells, VASP's r²SCAN+rVV10 gave the saddles' heights over their two ends within 0.008 eV of this program's on average (1.0% of their mean size), and 0.04 eV at worst."], "outcome": "The top is a saddle that was converged on DFT's forces, with a negative curvature along its mode. DFT relaxations from its two sides gave the structures before and after it. Those could stop at 0.05 eV/Å, so either may be a shelf and no true minimum.", "top_above_the_reactants_eV": {"covered": {"rev-vdW-DF2": 0.76, "r²SCAN+rVV10": 0.81, "optB88-vdW": 0.74, "RPBE": 0.34, "range": "0.47 eV, 71% of their mean size (0.07 eV without RPBE)"}, "clean": {"rev-vdW-DF2": 0.55, "r²SCAN+rVV10": 0.59, "optB88-vdW": 0.54, "RPBE": 0.28}}, "top_above_the_free_molecule_eV": {"covered": {"rev-vdW-DF2": 0.13, "r²SCAN+rVV10": -0.06, "optB88-vdW": 0.05, "RPBE": 2.73, "range": "2.79 eV, 376% of their mean size (0.19 eV without RPBE)", "signs": "differ"}, "clean": {"rev-vdW-DF2": -1.46, "r²SCAN+rVV10": -1.76, "optB88-vdW": -1.4, "RPBE": 0.11}}, "rise_of_the_top_from_the_clean_face_eV": {"rev-vdW-DF2": 1.58, "r²SCAN+rVV10": 1.69, "optB88-vdW": 1.46, "RPBE": 2.62, "range": "1.16 eV, 63% of their mean size (0.23 eV without RPBE)", "signs": "agree"}, "rates": {"about": "By transition-state theory, at kT/h over the highest in free energy of the top and the two sides, with no tunnelling, diffusion or count of equivalent paths. Where two fragments meet, a constant is per site, and is to be multiplied by both coverages. The adsorbate's atoms vibrate harmonically on a rigid slab, with imaginary modes and those under 50 cm⁻¹ raised to that, which understates the entropy of what is loosely bound. They leave out the layer's own vibrations and the entropy of its arrangements. The products apart have no energy here, so no rise to them is counted.", "°C": [200, 300, 400], "forward": {"rev-vdW-DF2_zero_point_change_to_the_top_eV": -0.15, "rev-vdW-DF2_prefactor_over_the_top_at_300_°C_per_s": "1.8e+14", "log10_rate_constant_per_s": {"rev-vdW-DF2": [7.6, 8.9, 9.8], "r²SCAN+rVV10": [7.1, 8.4, 9.4], "optB88-vdW": [7.8, 9.1, 9.9], "RPBE": [12.0, 12.5, 12.9], "range": [4.9, 4.1, 3.5], "range_without_RPBE": [0.7, 0.7, 0.5]}}, "from_the_gas": {"about": "Of an ideal gas that is trapped at every collision, and then either leaves or takes this step, on 15 sites a nm². It assumes a free way to where the path begins, which may be a ready hole in the layer, so the real chance may be orders of magnitude lower.", "collisions_per_site_and_s_at_10_Pa": [6000.0, 5400.0, 5000.0], "log10_chance_per_collision_if_the_way_in_is_free": {"rev-vdW-DF2": [-7.6, -7.4, -7.2], "r²SCAN+rVV10": [-5.6, -5.7, -5.8], "optB88-vdW": [-6.8, -6.8, -6.7], "RPBE": [-35.4, -30.3, -26.7], "range": [29.8, 24.6, 20.9], "range_without_RPBE": [2.0, 1.7, 1.4]}}}, "in_rev-vdW-DF2": {"apart": {"Co(CH2CHCH2)(CO)3*": "Co to 2 Co and 1 Si; C to 1 Co (×3); O to 1 Si"}, "along_the_path": {"before": {"eV_against_the_top_on_the_structures_mesh": -0.01, "parting_C2–H4_Å": 1.29, "bonded": "Co to 1 Co and 1 Si; C to 1 Co and 1 Si; H to 1 Co; C to 1 Co"}, "top": {"eV_against_the_top_on_the_structures_mesh": 0.0, "parting_C2–H4_Å": 1.43, "bonded": "Co to 1 Co and 1 Si; C to 1 Co and 1 Si; H to 1 Co; C to 1 Co"}, "after": {"eV_against_the_top_on_the_structures_mesh": -0.33, "parting_C2–H4_Å": 2.52, "bonded": "Co to 1 Si; C to 1 Co and 1 Si; H to 1 Co; C to 1 Co"}}, "at_the_top": {"bonds_to_the_slab_Å": {"Co1–Si(s)": [2.49], "Co1–Co(s)": [2.75], "C2–Co(s)": [2.05], "C2–Si(s)": [2.17], "H4–Co(s)": [1.5], "C10–Co(s)": [1.82]}, "own_bonds_Å": {"Co1–C2": 2.35, "Co1–C5": 2.0, "C2–C5": 1.44, "Co1–C7": 2.1, "C5–C7": 1.41, "Co1–C10": 2.12, "C10–O11": 1.17, "Co1–C12": 1.78, "C12–O13": 1.15, "Co1–C14": 1.76, "C14–O15": 1.15}, "bader_charge_e": -0.32, "bader_charges_e": {"Co1": 0.58, "C2": -0.46, "C5": -0.07, "C7": -0.11, "C10": 0.79, "O11": -1.09, "C12": 0.95, "O13": -1.1, "C14": 1.02, "O15": -1.08}, "work_function_eV": {"the_layer_alone": 6.02, "with_it": 5.44}, "wavenumbers_cm-1": "392i 55 68 91 94 110 122 129 137 155 217 233 275 332 365 403 412 422 436 437 480 502 515 537 557 615 634 764 884 927 970 1001 1104 1193 1276 1371 1462 1866 1961 2006 2052 3013 3039 3057 3141", "to_the_nearest_spectators_Å": ["H9–Cl(l) 2.67", "H4–Cl(l) 2.67", "O11–Cl(l) 2.86"], "structure_Å": "Co1 0.00 0.00 2.18; C2 -1.67 1.51 1.51; H3 -2.66 1.08 1.73; H4 -1.91 2.88 1.18; C5 -0.88 1.72 2.70; H6 -1.38 1.67 3.67; C7 0.49 2.00 2.56; H8 1.11 2.22 3.43; H9 0.83 2.40 1.61; C10 2.00 -0.37 1.58; O11 2.87 -0.39 2.36; C12 -1.03 -1.44 2.38; O13 -1.68 -2.29 2.80; C14 0.58 -0.36 3.80; O15 0.91 -0.57 4.88; Si(s) -0.76 0.44 -0.15; Co(s) 1.40 -0.51 -0.13; Co(s) -1.73 2.53 -0.26; Cl(l) 3.47 2.87 1.62; Cl(l) -4.45 3.14 1.98; Cl(l) 5.63 0.36 2.15"}}, "notes": ["In RPBE the reactant lies above the free molecule at this structure, so barriers and rates from that state mean little there."], "doubts": ["The barrier to getting through the layer from the gas has no estimate here, and may be what limits this step.", "Some of these results are doubtful; see the notes after them."], "notes_on_the_results": {"doubts": ["Co(CH2CHCH2)(CO)3*, with the layer, moves an atom of the slab by about 1.6 Å, so it doesn't simply lie on the face as that was cut.", "Co(CH2CHCH2)(CO)3* has a moment, but r²SCAN+rVV10 would make the whole slab a magnet. So that method ran without spin, and its energy includes rev-vdW-DF2's change with spin, of -0.00 eV.", "Co(CH2CHCH2)(CO)3* on the clean face has a moment, but r²SCAN+rVV10 would make the whole slab a magnet. So that method ran without spin, and its energy includes rev-vdW-DF2's change with spin, of -0.00 eV.", "In rev-vdW-DF2 2 of 6 starts of Co(CH2CHCH2)(CO)3* on the clean face didn't stay as they were. The lowest of those became Co(CH2CHCH2)(CO)2* + CO*, 0.00 eV below the given state, which may be short-lived.", "The top, with the layer, moves an atom of the slab by about 1.22 Å, so it doesn't simply lie on the face as that was cut.", "The clean face's top has a moment, but r²SCAN+rVV10 would make the whole slab a magnet. So that method ran without spin, and its energy includes rev-vdW-DF2's change with spin, of -0.00 eV."]}, "run_times": ["a search for a fragment's layers with the learned potential PET-MAD (152 atoms): 6,152 s on 16 vCPUs (AMD EPYC).", "anneals by molecular dynamics, and relaxations with a learned potential, and not DFT (138 atoms): 116 s on one shared H100.", "relaxations with a learned potential, and not DFT (138 atoms): 2 s on one shared H100.", "rev-vdW-DF2 relaxation of a slab in our DFT code, 5 runs (138 atoms): 131 to 231 s each on 16 vCPUs (AMD EPYC).", "rev-vdW-DF2 single point on a slab in our DFT code, with a search for lower electronic states, 4 runs (138 to 153 atoms): 87 to 1,626 s each on 16 vCPUs (AMD EPYC).", "a search for a fragment's poses with the learned potential PET-MAD (143 atoms): 3,067 s on 16 vCPUs (AMD EPYC).", "a search for a step's saddles with the learned potential PET-MAD, 3 runs (143 to 153 atoms): 858 to 2,378 s each on 16 vCPUs (AMD EPYC).", "a search for a fragment's poses among spectators with the learned potential PET-MAD (153 atoms): 2,754 s on 16 vCPUs (Intel Xeon).", "rev-vdW-DF2 search for a saddle and its ends in our DFT code, with the learned potential PET-MAD choosing the steps, 3 runs (153 atoms): 1,016 to 4,869 s each on 16 vCPUs (AMD EPYC, Intel Xeon).", "r²SCAN+rVV10 single point on a slab in our DFT code, with a search for lower electronic states, 2 runs (138 to 153 atoms): 272 to 441 s each on 16 vCPUs (AMD EPYC).", "optB88-vdW single point on a slab in our DFT code, with a search for lower electronic states, 2 runs (138 to 153 atoms): 63 to 100 s each on 16 vCPUs (AMD EPYC).", "RPBE single point on a slab in our DFT code, with a search for lower electronic states, 2 runs (138 to 153 atoms): 64 to 83 s each on 16 vCPUs (AMD EPYC).", "rev-vdW-DF2 force constants of an adsorbate by finite differences in our DFT code, 3 runs (153 atoms): 1,393 to 2,344 s each on 16 vCPUs (Intel Xeon)."]}